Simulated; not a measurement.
{"formula": "NbO2", "space_group": "I4_1/a", "property": "point defect", "of": {"defect": "O vacancy", "site": ["O", "16f", 0.125, 0.0129, 0.2573]}, "method": {"name": "DD-RSH-CAM supercell at one k-point, with the atoms relaxed from where r²SCAN left them after a search in PBEsol, and corrected for its size, with r²SCAN's changes of energy in a larger supercell of 192 atoms", "program": "VASP 6.6.1, with our DFT code for the band gap and the permittivities, and pydefect 0.10.1 for the correction", "known_error": "Seven anion vacancies' levels were 0.2 eV from measured ones on average; those tests had no larger supercell and no relaxation in the hybrid."}, "notes": ["An element's sites are numbered in the order in which the structure lists them."], "caution": "Some of these results are doubtful; see the notes after them.", "structure": {"origin_choice": 2, "cell": {"a": 13.728, "c": 5.99}, "sites": [["Nb", "16f", 0.114, 0.1245, 0.4736], ["Nb", "16f", 0.1251, 0.3845, 0.2205], ["O", "16f", 0.0127, 0.3743, 0.9899], ["O", "16f", 0.0258, 0.3757, 0.5031], ["O", "16f", 0.125, 0.0129, 0.2573], ["O", "16f", 0.125, 0.0239, 0.7486]], "relaxed_in": "r²SCAN", "starting_structure": "a measured one from the Crystallography Open Database"}, "values": {"host_band_gap_eV": 1.52, "stable_charges": [2, 1, 0, -1, -2], "further_charges_may_be_stable": true, "transition_levels": [{"charges": "+2/+1", "above_valence_band_eV": 0.56, "below_conduction_band_eV": 0.96}, {"charges": "+1/0", "above_valence_band_eV": 0.8, "below_conduction_band_eV": 0.72}, {"charges": "0/-1", "above_valence_band_eV": 1.32, "below_conduction_band_eV": 0.2}, {"charges": "-1/-2", "above_valence_band_eV": 1.38, "below_conduction_band_eV": 0.14}], "capture_of_a_carrier": {"charge_before": 0, "captures": "hole", "zero_phonon_line_eV": 0.8, "relaxation_energy_eV": 0.35, "mean_phonon_energy_meV": 60, "huang_rhys_factor": null, "classical_barrier_to_nonradiative_capture_eV": 0.15, "emission_peak_if_radiative_eV": 0.45, "emission_width_at_300_K_eV": 0.37}}, "ground_state": {"method": "r²SCAN", "program": "our DFT code", "energy_above_hull_meV_per_atom": 0, "magnetic_order": "none"}, "notes_on_the_results": {"notes": ["The perfect crystal gains by a distortion that a defect or a carrier set off in another calculation, so it is probably unstable at 0 K, and these numbers are for the undistorted form.", "Charges from +2 to −2 were calculated, in a supercell of 96 atoms whose images lie 10.2 Å apart. There, at one mean-value k-point, away from Γ, VASP relaxed 39 defect structures with PBEsol, and then, with r²SCAN, the best at each charge that the defect held. A relaxation stops, often at its first step in the second functional, once it is predicted to gain under 4 meV more in the first or 8 meV in the second, and that gain is counted. One that runs out of steps may have up to 50 meV left. The size correction (after Kumagai and Oba) uses a static permittivity of 22 to 35 by axis. Each of three sites of O had its own search through the charges. The numbers here are for the site O3, on which the defect costs least in r²SCAN, to within 0.1 eV, in mid-gap. Of the four sites that O has, only three were calculated.", "VASP then relaxed the perfect cell and five of the defect's structures in DD-RSH-CAM, on the same lattice. The perfect cell's atoms moved by up to 0.02 Å, which gained 0.12 eV, and the defect's structures were given the same moves beforehand. The valence-band top is the perfect cell's highest level, moved by r²SCAN's step from its k-point to the true top. The gap of 1.52 eV is DD-RSH-CAM's by our DFT code on r²SCAN's structure, less the 0.03 eV by which relaxing narrowed it at the cell's k-point. DD-RSH-CAM's share of exact exchange falls from 100% at short range to 10% at long range, which is the inverse of the crystal's electronic permittivity, and is half way between at 0.3 Å. Where a band edge is made of d levels whose shell isn't full, DD-RSH-CAM's gap can be far too wide: by 1 to 3 eV in the monoxides from MnO to NiO (Liu et al., 2020, J. Phys.: Condens. Matter 32, 015502). In our tests it is 0.7 eV too wide in TiO₂, whose shell is empty, and in LiCoO₂, whose cobalt has no moment, it is 6.5 eV where HSE06 gives 4.2.", "With r²SCAN, VASP also relaxed the states that are stable or nearly so in a larger supercell, of 192 atoms whose images lie 13.2 Å apart, and corrected them likewise. That changed their energies by −0.17 eV at +2, −0.14 eV at +1, −0.07 eV at 0, +0.05 eV at −1 and +0.17 eV at −2. DD-RSH-CAM wasn't run in that cell, and its energies at those charges are given the same changes. A still larger cell might move a level by up to as much again, either way.", "As the Fermi level rises through the gap, the defect's charge seems to go from +2 to +1, then 0, then −1, then −2. (+2/+1) lies 0.56 eV above the valence-band top and 0.96 eV below the conduction-band bottom. (+1/0) lies 0.80 eV above the valence-band top and 0.72 eV below the conduction-band bottom. (0/−1) lies 1.32 eV above the valence-band top and 0.20 eV below the conduction-band bottom. (−1/−2) lies 1.38 eV above the valence-band top and 0.14 eV below the conduction-band bottom.", "Counting from the valence-band top, the study from r²SCAN's energies, in HSE06's gap of 1.5 eV, has (+2/+1) at 0.50 eV; (+1/0) at 0.87 eV; (0/−1) at 1.17 eV; (−1/−2) at 1.38 eV. That puts (+2/+1) 1.00 eV, (+1/0) 0.64 eV, (0/−1) 0.33 eV and (−1/−2) 0.12 eV below HSE06's conduction-band bottom. Not all of that study's levels are settled.", "At a charge of 0, its 3 nearest Nb (at first 2.01 to 2.06 Å away) move about 0.05 Å inwards. At a charge of −1, with one unpaired electron and 57% of the atoms' spin on two Nb, its 3 nearest Nb (at first 2.01 to 2.06 Å away) move about 0.15 Å inwards. At a charge of +1, with one unpaired electron and 47% of the atoms' spin on one Nb, its 3 nearest Nb (at first 2.01 to 2.06 Å away) move by under 0.05 Å on average. At a charge of −2, its 3 nearest Nb (at first 2.01 to 2.06 Å away) move about 0.15 Å inwards. At a charge of +2, its 3 nearest Nb (at first 2.01 to 2.06 Å away) move about 0.05 Å outwards.", "The defect's own relaxation in DD-RSH-CAM gained 0.90 eV at +2, 0.32 eV at +1, 0.55 eV at 0, 0.23 eV at −1 and 0.26 eV at −2.", "At a charge of 0 the defect can capture a hole from the valence-band top, which frees 0.80 eV. The atoms then move, by 3.7 amu^½ Å in mass-weighted distance, and give 0.35 eV to phonons, so the emission peaks at 0.45 eV. Of that relaxation, 0.14 eV is the correction for the cell's size, mostly for the ions' polarisation beyond it. The motion and its forces are only those within the cell. By the forces that set off that motion, the phonons' mean energy is 60 meV, and so the Huang–Rhys factor is 5.8. That makes the band 0.34 eV wide at half its height in the cold, and 0.37 eV at 300 K. The two states' parabolas cross 0.15 eV up, which is the classical barrier to capture without light. Any error in DD-RSH-CAM's gap passes into these energies. Stiff modes rule the phonons' mean energy, and far softer ones the atoms' motion, so that Huang–Rhys factor can't be trusted. This hybrid's light wasn't checked against measurement.", "That near the conduction-band bottom, and at so high a charge, (−1/−2) may not lie in the gap at all, given the error of the correction for the cell's size.", "The levels on the other sites are only for information, and are from r²SCAN's energies in the first supercell, counted from HSE06's valence-band top. On O4 it costs 0.06 eV more in mid-gap, and has (+2/+1) at 0.67 eV; (+1/0) at 0.84 eV. On O1 it costs 0.07 eV more in mid-gap, and has (+4/+2) at 0.67 eV; (+2/0) unsettled at 0.82 eV. Another site is within 0.1 eV of the cheapest somewhere in the gap, and its donor, acceptor and deepest levels may differ from the reported site's by over 0.25 eV, so the real crystal may have both sites' levels. So a lower state on another site may have been missed.", "The study in r²SCAN has these doubts, which the hybrid hasn't tested. A separate search, for the crystal's doping limits, found this defect lower in the first supercell, with a formation energy at the valence-band top of −1.55 eV at a charge of +5, −0.93 eV at +4, −0.05 eV at +3 and 0.62 eV at +2, though perhaps on another site. So a stable charge or a level may be missing or wrong here.", "The charge −1 is stable by only 0.03 eV, which is within this method's error, so it may not be stable at all.", "Another form of this crystal is 3 meV per atom lower, so this one may be unstable to a distortion that this supercell can't hold.", "The remaining notes are on the crystal's structure and ground state.", "At its size, the gap in r²SCAN is typically 20 to 40% too narrow, by our tests, and can be under half the real one."]}, "run_times": {"this_property": ["Our DFT code, r²SCAN DFPT permittivity and Born charges with their ground state (48 atoms, 81 k-points, 81-point k-mesh for the density and further k-points of its own for the field's response): 66 s on 16 vCPUs (AMD EPYC).", "Our DFT code, RPA@r²SCAN dielectric matrix at one q-point with its ground state (48 atoms, 3 k-points, 2,355 empty bands, 100 eV screening cutoff): 2.7 min on 16 vCPUs (AMD EPYC).", "Our DFT code, DD-RSH-CAM single point (48 atoms, 24 k-points): 2.4 min on 32 vCPUs (AMD EPYC).", "Our DFT code, DD-RSH-CAM's screened stand-in single point with band energies, 2 runs (48 atoms, 24 k-points): 3.1 min (bands at 1 k-point) and 3.5 min (bands at 2 k-points) on 32 vCPUs (AMD EPYC).", "Our DFT code, r²SCAN single point (48 atoms, 24 k-points): 17 s on 4 vCPUs (AMD EPYC).", "Our DFT code, HSE06 single point with band energies, 2 runs (48 atoms, 24 k-points): 2.1 min (bands at 1 k-point) and 3.0 min (bands at 2 k-points) on 32 vCPUs (AMD EPYC).", "Our DFT code, r²SCAN single point with band energies (48 atoms, 45 k-points, bands at 4 k-points): 8 s on 16 vCPUs (AMD EPYC).", "Our DFT code, r²SCAN DFPT Γ-point phonons, permittivity and Born charges with their ground state (48 atoms, 81 k-points, 81-point k-mesh for the density and further k-points of its own for the field's response): 5.2 min on 16 vCPUs (AMD EPYC 9R45).", "pydefect, finite-size charge corrections, 54 runs: 1 to 4 s each on 4 vCPUs, summing to 2.1 min.", "Its runs, timed or not, include those on the perfect crystal, and the semilocal search for the defect's structures."]}}